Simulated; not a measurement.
{"formula": "LiPdIn2", "space_group": "Fm-3m", "property": "plasma frequency and Fermi velocity", "method": {"name": "r²SCAN", "program": "The DFT code and BoltzTraP2 26.3.1", "known_error": "In our tests on 28 metals, its plasma frequencies missed the measured ones by 13% in the median and were mostly too high, most of all in the magnets Fe and FeSn, at 1.7 and 2.6 times the measured."}, "notes": ["BoltzTraP2 interpolated the bands from 104 irreducible k-points. The sums over the Fermi surface are at 300 K, without spin–orbit coupling. The plasma frequency is Drude's, unscreened. All electrons are taken to have one mean free path λ, which isn't calculated. Correlations that make electrons heavier are left out."], "structure": {"cell": {"a": 6.553}, "sites": [["Li", "4a", 0, 0, 0], ["Pd", "4b", 0.5, 0.5, 0.5], ["In", "8c", 0.25, 0.25, 0.25]], "relaxed_in": "r²SCAN", "starting_structure": "a calculated one from the Materials Project"}, "values": {"plasma_frequency_eV": 7.12, "rms_fermi_velocity_1e5_m_per_s": 11.7, "resistivity_times_mean_free_path_1e-16_ohm_m2": 12.1}, "ground_state": {"method": "r²SCAN", "program": "dft", "energy_above_hull_meV_per_atom": 7, "magnetic_order": "none"}, "notes_on_the_results": {"notes": ["On their own k-mesh, these sums have 0.25 states per eV and atom at the Fermi level."]}, "run_times": {"this_property": ["r²SCAN single point with band energies, 3 runs (4 atoms, 9×9×9 k-mesh): from 6 s (bands at 45 k-points) to 11 s (bands at 320 k-points) on 4 vCPUs (AMD EPYC), summing to 24 s.", "BoltzTraP2, band interpolation and Boltzmann transport, 2 runs (4 atoms, 4 bands): 12 s (45 irreducible k-points) and 13 s (104 irreducible k-points) on 4 vCPUs (AMD EPYC).", "Together these used 3.3 vCPU-minutes."]}}